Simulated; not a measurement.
{"formula": "C19H15NO2S", "space_group": "P-1", "property": "relaxed structure and formation energy", "method": {"name": "r²SCAN+rVV10", "program": "dft", "known_error": "On molecular and organic crystals with hydrogen in our tests, none with a Hubbard U, it put 14 formation energies 0.1 eV per atom below their measured enthalpies, and made volumes 5% too small, on average. Its competing phases and elements may have used any of our builds. Put on one zero, their energies agreed within 0.13 meV per atom in nine of ten, but about one magnetic run in fifty ended in another state."}, "notes": ["The hull is built from a list of measured and predicted phases of these elements, in the same method. Most of those were relaxed by a learned potential and then loosely by DFT, which in a few left the potential's cell as it was.", "The formation energy leaves out zero-point energy, which matters with so much hydrogen.", "The cohesive energy is relative to free atoms, and not to free molecules.", "An organic compound can lie far above the hull and still keep, since its bonds change only over high barriers.", "The groups are judged by their atoms' distances, and leave out bonds to metals.", "A label such as C1 counts that element's sites, in the structure's order.", "The formation energy is relative to graphite, H₂ molecules, O₂ molecules, N₂ molecules and orthorhombic S₈.", "Our list of phases has no other structure of this formula, so none was compared.", "In a crystal of molecules, the gap in r²SCAN+rVV10 was typically 35 to 45% narrower than by G₀W₀ in our tests."], "structure": {"cell": {"a": 8.08, "b": 9.077, "c": 11.294, "alpha": 66.39, "beta": 76.45, "gamma": 84.24}, "sites": [["C", "2i", -0.0044, 0.3337, 0.435], ["C", "2i", 0.0276, 0.3717, 0.2066], ["C", "2i", 0.0714, 0.6717, 0.666], ["C", "2i", 0.1028, 0.196, 0.7584], ["C", "2i", 0.1326, 0.1972, 0.8725], ["C", "2i", 0.1619, 0.3836, 0.4091], ["C", "2i", 0.1537, 0.0625, 0.7235], ["C", "2i", 0.1948, 0.4208, 0.1789], ["C", "2i", 0.2133, 0.0655, 0.9583], ["C", "2i", 0.2413, 0.0646, 0.0768], ["C", "2i", 0.2338, 0.9335, 0.8035], ["C", "2i", 0.2595, 0.4263, 0.2811], ["C", "2i", 0.266, 0.9301, 0.9226], ["C", "2i", 0.3296, 1.0009, 0.3599], ["C", "2i", 0.317, 0.9326, 0.1588], ["C", "2i", 0.3575, 0.8941, 0.2858], ["C", "2i", 0.3481, 0.7971, 0.0051], ["C", "2i", 0.3708, 0.801, 0.1204], ["C", "2i", 0.4304, 0.7458, 0.3218], ["H", "2i", 0.0255, 0.6342, 0.8711], ["H", "2i", 0.0827, 0.7015, 0.466], ["H", "2i", 0.0378, 0.2976, 0.6961], ["H", "2i", 0.0931, 0.2995, 0.8995], ["H", "2i", 0.129, 0.0621, 0.6333], ["H", "2i", 0.2019, 0.7083, 0.6451], ["H", "2i", 0.1953, 0.0355, 0.3799], ["H", "2i", 0.2017, 0.1671, 0.1032], ["H", "2i", 0.2167, 0.3874, 0.4867], ["H", "2i", 0.2747, 0.4509, 0.0811], ["H", "2i", 0.2743, 0.8309, 0.7771], ["H", "2i", 0.3706, 0.9429, 0.4537], ["H", "2i", 0.4014, 0.1123, 0.3021], ["H", "2i", 0.3932, 0.6986, 0.9749], ["H", "2i", 0.4793, 0.6748, 0.4089], ["O", "2i", 0.4377, 0.5181, 0.8711], ["O", "2i", 0.4678, 0.5792, 0.6315], ["N", "2i", 0.4458, 0.6877, 0.2212], ["S", "2i", 0.4678, 0.4935, 0.2494]], "relaxed_in": "r²SCAN+rVV10", "before_relaxation": {"source": "a measured one from the Crystallography Open Database", "space_group": "P-1", "cell": {"a": 8.152, "b": 9.333, "c": 11.46, "alpha": 66.92, "beta": 78.19, "gamma": 83.4}, "sites": [["C", "2i", 0.0055, 0.3488, 0.4158], ["C", "2i", 0.037, 0.3818, 0.1945], ["C", "2i", 0.0594, 0.6564, 0.6841], ["C", "2i", 0.1166, 0.1892, 0.7553], ["C", "2i", 0.1381, 0.1878, 0.8703], ["C", "2i", 0.1676, 0.3936, 0.3961], ["C", "2i", 0.1721, 0.0622, 0.7195], ["C", "2i", 0.2002, 0.4264, 0.1724], ["C", "2i", 0.2172, 0.0571, 0.9575], ["C", "2i", 0.2378, 0.0523, 0.0778], ["C", "2i", 0.2493, 0.9347, 0.8], ["C", "2i", 0.2635, 0.4323, 0.2737], ["C", "2i", 0.2747, 0.9277, 0.921], ["C", "2i", 0.3076, 0.9828, 0.3657], ["C", "2i", 0.3113, 0.9222, 0.1607], ["C", "2i", 0.3453, 0.8806, 0.2894], ["C", "2i", 0.3545, 0.796, 0.0045], ["C", "2i", 0.37, 0.796, 0.1214], ["C", "2i", 0.4186, 0.7381, 0.3253], ["H", "2i", 0.012, 0.619, 0.877], ["H", "2i", 0.056, 0.681, 0.504], ["H", "2i", 0.064, 0.28, 0.698], ["H", "2i", 0.095, 0.279, 0.894], ["H", "2i", 0.151, 0.064, 0.637], ["H", "2i", 0.167, 0.694, 0.665], ["H", "2i", 0.189, 0.004, 0.388], ["H", "2i", 0.201, 0.132, 0.103], ["H", "2i", 0.213, 0.393, 0.463], ["H", "2i", 0.27, 0.458, 0.094], ["H", "2i", 0.286, 0.845, 0.775], ["H", "2i", 0.343, 0.931, 0.442], ["H", "2i", 0.375, 0.071, 0.32], ["H", "2i", 0.398, 0.71, 0.977], ["H", "2i", 0.459, 0.673, 0.408], ["O", "2i", 0.4412, 0.5158, 0.8679], ["O", "2i", 0.4674, 0.5767, 0.6347], ["N", "2i", 0.4423, 0.6824, 0.2237], ["S", "2i", 0.4673, 0.4959, 0.2483]]}}, "values": {"formation_energy_eV_per_atom": -0.079, "energy_above_hull_meV_per_atom": 204, "cohesive_energy_eV_per_atom": 5.21, "band_gap_eV": 2.32, "gap_is_direct": true, "least_direct_gap_eV": 2.32, "density_g_per_cm3": 1.45, "volume_Å3_per_atom": 9.71, "magnetic_order": "none", "covalent_groups_of_non_metals_per_formula_unit": {"C19H15NO2S": 1}, "dimensions_of_bonding": 0, "is_polar": false, "nearest_neighbours_Å": {"C–H": 1.08, "C–C": 1.36, "C–N": 1.41, "O–S": 1.44}, "neighbours": {"C1, C2, C3, C4, C5, C6, C7, C8, C10, C11 and C17": "1 H at 1.08 to 1.09 Å and 2 C at 1.37 to 1.42 Å (C–C–C 118 to 121°)", "C9, C13, C15 and C16": "3 C at 1.36 to 1.49 Å", "C12": "2 C at 1.39 Å (122° apart) and 1 S at 1.76 Å", "C14": "3 H (2 at 1.09 and 1 at 1.10 Å) and 1 C at 1.49 Å", "C18": "2 C at 1.37 and 1.42 Å and 1 N at 1.41 Å", "C19": "1 H at 1.08 Å, 1 C at 1.36 Å and 1 N at 1.41 Å (C–C–N 110°)", "H1, H2, H3, H4, H5, H6, H7, H8, H9, H10, H11, H12, H13, H14 and H15": "1 C at 1.08 to 1.10 Å", "O1 and O2": "1 S at 1.44 Å", "N": "2 C at 1.41 Å (108° apart) and 1 S at 1.66 Å", "S": "2 O at 1.44 Å (120° apart), 1 N at 1.66 Å and 1 C at 1.76 Å"}, "lowest_mixture_of_other_formulas": [{"formula": "C", "share_of_atoms": 0.454}, {"formula": "CH4", "space_group": "I-43m", "share_of_atoms": 0.23, "formation_energy_eV_per_atom": -0.258, "structure_is_from": "the Materials Project"}, {"formula": "H2O", "space_group": "R-3", "share_of_atoms": 0.158, "formation_energy_eV_per_atom": -1.067, "structure_is_from": "the Materials Project"}, {"formula": "(NH4)2S", "space_group": "Fm-3m", "share_of_atoms": 0.109, "formation_energy_eV_per_atom": -0.377, "structure_is_from": "OQMD"}, {"formula": "(NH4)2S5", "space_group": "P2_1/c", "share_of_atoms": 0.049, "formation_energy_eV_per_atom": -0.3, "structure_is_from": "the Materials Project"}], "energy_above_that_mixture_meV_per_atom": 204}, "measured": ["Measured at 293 K: a = 8.152 Å, b = 9.333 Å, c = 11.460 Å, α = 66.92°, β = 78.19° and γ = 83.40° (Yokum and Fronczek, Acta Crystallographica C, 1997; COD 2006010). The relaxed volume is 6.0% smaller. In the measured cell, the relaxed fractional coordinates put every atom but H within 0.25 Å of its measured place, and every H within 0.43 Å. A measured place of H is often rough, above all where it was found with X-rays, which hardly see H and put it too near the atom that it is bonded to."], "notes_on_the_results": {"notes": ["DFT reaches this structure both by itself and after a learned potential has taken the relaxation's first steps. No distortion of lower symmetry was looked for, except any that an order of spins or orbitals brings, so the crystal may be unstable against one.", "Its volume ends 6% smaller than in the measured structure from which it began. The calculation leaves out thermal and zero-point expansion.", "The strongest bonds, judged by their lengths, form separate C₁₉H₁₅O₂NS groups, and the shortest contact between those is H–H at 2.26 Å. Between atoms other than H it is O–O at 3.18 Å.", "No moments survive from a start with parallel spins.", "The band gap is direct, at the zone-boundary point k = (0.5, 0.5, 0). The conduction bands are as low at a point near k = (−0.37, 0.46, 0.22), to within 0.01 eV. Here k is in the reciprocal axes of the conventional cell."]}, "run_times": {"relaxation_and_ground_state": ["The learned potential PET-MAD, first guess at the structure, which DFT may not use (76 atoms): 48 s on 4 vCPUs (Intel Xeon).", "r²SCAN+rVV10 single point, 2 runs (76 atoms, spin-polarised): 11 s (12 k-points) and 17 s (18 k-points) on 16 vCPUs (AMD EPYC).", "r²SCAN+rVV10 relaxation, 5 runs (76 atoms): from 10 s (18 k-points, 2 steps) to 57 s (12 k-points, 14 steps) on 16 vCPUs, summing to 2.9 min.", "r²SCAN+rVV10 single point with band energies, 3 runs (76 atoms, 18 k-points): from 9 s (bands at 15 k-points) to 28 s (bands at 77 k-points) on 16 vCPUs (AMD EPYC), summing to 58 s.", "Together these used 73 vCPU-minutes."]}}